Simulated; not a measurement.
{"formula": "SrCu", "space_group": "Pnma", "property": "Bader charges", "method": {"name": "r²SCAN, with Bader's analysis of the density", "program": "our DFT code", "known_error": "In our tests on over 100 crystals, our DFT code's and VASP's mean charges of an element differed by 0.01 e in the median, and by about 0.3 e at most, in perchlorates, where our DFT code's match a calculation with all the electrons."}, "notes": ["A Bader charge is not an oxidation state: in a salt it's usually smaller, and in an alloy it also counts how the atoms share the space.", "Our own script averages the atoms' charges, and gives any maximum of the density on a bond between two like atoms of a non-metal or metalloid to those atoms.", "Electrons between the atoms, as in an electride, count as an atom's unless the density has a maximum there."], "caution": "The crystal's structure or ground state is in some doubt; see the notes after the results.", "values": {"mean_charges_e": {"Sr": 1.21, "Cu": -1.21}, "mean_basin_volumes_Å3": {"Sr": 23.9, "Cu": 32.6}}, "structure": {"cell": {"a": 8.268, "b": 4.383, "c": 6.241}, "sites": [["Sr", "4c", 0.1812, 0.25, 0.1306], ["Cu", "4c", 0.0257, 0.25, 0.587]], "relaxed_in": "r²SCAN", "starting_structure": "a calculated one from the Alexandria database"}, "ground_state": {"method": "r²SCAN", "program": "our DFT code", "energy_above_hull_meV_per_atom": 40, "magnetic_order": "none"}, "notes_on_the_results": {"notes": ["The remaining notes are on the crystal's structure and ground state.", "The crystal lies 40 meV per atom above another structure of this formula, one from the Materials Project in space group P6_3/mmc."]}, "run_times": {"this_property": ["Our DFT code, r²SCAN single point with Bader charges (8 atoms, 384 k-points): 14 s on 4 vCPUs (AMD EPYC)."]}}